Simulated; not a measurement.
{"fragment": "SiHBr3", "formula": "SiHBr3", "face": "C54-TiSi₂(111)", "about": "Part of a network of reactions for the thermal atomic layer deposition of TiSi2 on itself. The slab was cut from the crystal at rev-vdW-DF2's lattice (a = 4.805, b = 8.267, c = 8.541 Å), and is 6.9 Å thick, with its lowest 42% of atoms held and Si outermost. In rev-vdW-DF2 it had the lowest surface energy of 26 endings of 9 low-index faces that aren't polar, each in its smallest cell, at chemical potentials midway between those of the film's equilibria with its two neighbouring solids. In rev-vdW-DF2's tests of this slab with Cl, CO and an adatom, a finer k-mesh than the energies' moved an energy of adsorption by up to 0.01 eV (1.1%), a wider cell (where the site was the same) by 0.006 eV (0.5%), and more held layers by 0.04 eV (3.5%), where the percentages are of those energies' mean size. The film is taken to be this form of the crystal, though it may grow in another, or be amorphous.", "method": "Plane-wave PAW DFT. rev-vdW-DF2 made the structures and vibrations, from starts that learned potentials proposed, and r²SCAN+rVV10, optB88-vdW and RPBE are single points on those structures. optB88-vdW is close kin to rev-vdW-DF2, so their agreement shows little, and RPBE has no dispersion, so it binds large fragments too weakly. A star marks what is adsorbed. Each fragment is alone in its cell on a clean face, where a film that grows is crowded and rough. Energies are electronic, with no zero-point energy unless they say so. The slab is Ti24Si48, with its lowest 30 atoms held, in a cell of 1.36 nm² by 25 Å, with a dipole correction. Its k-mesh is 2×2 shifted for structures and 3×3 for energies, which are extrapolated from a Gaussian smearing of 0.2 eV. Each energy had a search for lower electronic states. rev-vdW-DF2's also tested for a magnet, and the other methods have spin only where it found one. Free molecules and solids were relaxed in rev-vdW-DF2 too, in cells and meshes of their own, and each method has one cutoff for them and the slab. Atoms count as bonded within 1.22 times the sum of their covalent radii plus 0.1 Å, and hollows of different stacking aren't told apart. Wavenumbers are with the slab held still, so by the reduced mass the stretch of a bond to one of its atoms is too low, by up to about half where that atom is much the lighter.", "search": "The learned potential PET-MAD relaxed 112 starts, which were made by bringing the free molecule down onto the face, so a form that lies behind a barrier isn't among them. It then tried 64 changes to the lowest. Another learned potential relaxed 144 more starts. DFT relaxed 5 of the proposed structures.", "known_errors": ["Against 9 binding energies of H, O and small molecules on Ru, Rh and Ir, derived from measurements, the mean absolute error was 0.33 eV (29% of the mean size) in rev-vdW-DF2, 0.49 (43%) in r²SCAN+rVV10, 0.33 (29%) in optB88-vdW and 0.29 (25%) in RPBE. In rev-vdW-DF2, all of them were too strong. RPBE's error is mostly that of NH₃ and two alkanes, which it binds too weakly or not at all. In rev-vdW-DF2, 7 differences between them of over 0.2 eV (0.61 on average) were 25% off, and 100% had the right sign. So rev-vdW-DF2 missed our pass mark (0.2 eV and 25%, with differences under 50% off and 85% right in sign). Trends between faces are barely tested. No measured case had a halogen, a precursor or a large ligand, or was on Mo or a compound.", "A random 75 early fragments were searched again, about three times as hard and from another seed. In rev-vdW-DF2 that found a state over 0.1 eV lower (3% of a mean formation energy) in 6 of them, by at most 0.8 eV. The larger ones among them had had about 50 to 65 starts on PET-MAD, where later ones have 112."], "adsorption_energy_eV": {"reaction": "SiHBr3(g) → SiHBr3*", "rev-vdW-DF2": -0.46, "r²SCAN+rVV10": -0.47, "optB88-vdW": -0.58, "RPBE": 0.25, "range": "0.83 eV, 189% of their mean size (0.12 eV without RPBE)", "signs": "differ, but only by RPBE's"}, "formation_energy_eV": {"reaction": "3 HBr(g) + SiH4(g) → SiHBr3* + 3 H2(g)", "rev-vdW-DF2": -2.75, "r²SCAN+rVV10": -2.87, "optB88-vdW": -2.94, "RPBE": -1.8, "range": "1.14 eV, 44% of their mean size (0.19 eV without RPBE)", "signs": "agree"}, "desorption": {"about": "Whole, by detailed balance with an ideal gas, assuming that every collision sticks with no barrier, on 15 sites a nm². It may react sooner. The adsorbate's atoms vibrate harmonically on a rigid slab, with imaginary modes and those under 50 cm⁻¹ raised to that, which understates the entropy of what is loosely bound.", "°C": [200, 300, 400], "rev-vdW-DF2_zero_point_change_on_adsorbing_eV": 0.02, "free_energy_of_adsorption_at_10_Pa_eV": {"rev-vdW-DF2": [0.83, 1.09, 1.34], "r²SCAN+rVV10": [0.83, 1.08, 1.33], "optB88-vdW": [0.71, 0.97, 1.22]}, "log10_rate_constant_per_s": {"rev-vdW-DF2": [12.5, 13.2, 13.6], "r²SCAN+rVV10": [12.5, 13.1, 13.6], "optB88-vdW": [11.3, 12.1, 12.7], "range": [1.2, 1.1, 0.9]}, "unbound_at_this_structure_or_too_weakly_bound_for_a_rate_in": ["RPBE"]}, "in_rev-vdW-DF2": {"bonded": "no bond to the slab", "bonds_to_the_slab_Å": "none, and the nearest contact is 3.84 Å", "own_bonds_Å": {"Br1–Si2": 2.22, "Si2–H3": 1.48, "Si2–Br4": 2.22, "Si2–Br5": 2.22}, "bader_charge_e": -0.03, "bader_charges_e": {"Br1": -0.65, "Si2": 2.54, "H3": -0.61, "Br4": -0.66, "Br5": -0.66}, "work_function_eV": {"clean": 4.68, "with_it": 4.44}, "largest_move_of_a_slab_atom_Å": 0.01, "wavenumbers_cm-1": "10 13 15 27 30 30 100 101 156 340 445 445 730 732 2211", "structure_Å": "Br1 0.00 0.00 3.20; Si2 1.81 -1.14 3.78; H3 1.87 -1.22 5.26; Br4 3.63 -0.10 3.05; Br5 1.72 -3.19 2.95"}, "doubts": ["Some of these results are doubtful; see the notes after them."], "notes_on_the_results": {"doubts": ["In DFT 3 of its 5 starts didn't stay whole, and the lowest of those became SiBr3* + H*, so this minimum may be a high and short-lived one, whose energy is no guide to how strongly the face binds it."]}, "run_times": ["a search for a fragment's poses with the learned potential PET-MAD (77 atoms): 497 s on 16 vCPUs (AMD EPYC).", "relaxations with a learned potential, and not DFT (77 atoms): 14 s on one shared H100.", "rev-vdW-DF2 relaxation of a slab, 6 runs (72 to 77 atoms): 25 to 135 s each on 16 vCPUs (AMD EPYC).", "rev-vdW-DF2 single point on a slab, with a search for lower electronic states, 3 runs (72 to 77 atoms): 14 to 272 s each on 16 vCPUs (AMD EPYC).", "r²SCAN+rVV10 single point on a slab, with a search for lower electronic states, 2 runs (72 to 77 atoms): 85 to 126 s each on 16 vCPUs (AMD EPYC).", "optB88-vdW single point on a slab, with a search for lower electronic states, 2 runs (72 to 77 atoms): 27 to 52 s each on 16 vCPUs (AMD EPYC).", "RPBE single point on a slab, with a search for lower electronic states, 2 runs (72 to 77 atoms): 19 to 39 s each on 16 vCPUs (AMD EPYC).", "rev-vdW-DF2 force constants of an adsorbate by finite differences in the DFT code (77 atoms): 414 s on 16 vCPUs (AMD EPYC)."]}